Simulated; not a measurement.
{"material": "Ni₂Si on BeTe(110)", "family": "semiconductors under one contact", "design": {"semiconductor": "BeTe", "face": "(110)", "contact": "Ni2Si"}, "name": "Ni₂Si on BeTe(110)", "semiconductor": "BeTe", "semiconductor_face": "(110)", "contact": "Ni2Si", "contact_structure": "Co₂Si type", "contact_space_group": "Pnma", "spin": "none, so any magnetic order is left out", "terminating_element": null, "segregated_element": null, "method": "Periodic cells of alternating semiconductor and contact, each with two interfaces and its own orientation of the contact, which takes the strain. The learned potential PET-MAD chose each cell's endings and arrangement. Our DFT code then relaxed all but the semiconductor's middle in r²SCAN (PAW, 480 eV). A barrier joins r²SCAN's Fermi level to the bulk's HSE06 band edges through the electrostatic potential in that middle, with spin–orbit coupling in the valence edge. It and the interface energy are means of the cell's two interfaces. The interface energy is against the bulk semiconductor and the strained contact, whose strain energy is the learned potential's, at the chemical potentials given, which are in the middle of any range that is left free, and against the pure element for any added atoms. That with no reservoir has each cell at the potentials that favour it least, of those that the two crystals allow. A relaxation has settled once its forces are under 0.12 eV/Å and the next step promises under 0.03 eV, or once they are under 0.35 eV/Å and two steps have gained under 0.03 eV.", "check_against_measurements": {"summary": "The calculated electron barriers were compared with 84 published values, for cleanly laid metals and a few silicides on 16 semiconductors, and their difference between two semiconductors under one contact was 0.42 eV off (root mean square), or 0.38 eV without two partly finished cases. Diamond, SiC, GaN and ZnO were then set aside, as their barriers had been 0.6 to 1.2 eV off in separate checks of changing the contact, and on the other eleven it was 0.30 eV off, against 0.58 eV for predicting none, with barriers that were 0.16 eV too low on average, and nearly 0.4 eV on ZnS, ZnTe and CdTe. The difference between two contacts on one III–V crystal was worse than predicting none, and so was that between two nitrides or other such compounds on Si or Ge. On Ge, counting a later comparison, six of the seven contacts that were calculated under 0.35 eV measure 0.49 to 0.60. The ordered alloys, InAs, GaSb, AlSb, AlP, BP, BAs, BeTe, CdSe, the polar faces of CdS, compound contacts on any of these but Si and Ge, hole barriers, interface energies and the effect of changing the face are unchecked.", "properties": {"electron barrier": {"bar": "missed, with an error in a change of 0.42 eV, against a bar of 0.40 and 1.50 for predicting no change, once two partly finished cases are counted", "least_change_taken_as_resolved": "0.45 eV"}}, "failed": {"a barrier's change between two contacts on one III–V crystal": "an error in a change of 0.22 eV, against a bar of 0.40 and 0.17 for predicting no change", "a barrier's change between two nitrides or other such compounds on Si or Ge": "an error in a change of 0.36 eV, against a bar of 0.40 and 0.26 for predicting no change"}}, "notes": ["every interface is clean and at 0 K; the search lets the outer 3 to 4 Å of each crystal mix, which for a reactive metal can take up most or all of the contact, as that may be only 11 Å thick", "the search is short and can miss the lowest arrangement, and the barriers have no image lowering or band bending", "the k-mesh is shifted to leave out the zone's centre, so states at a band's very edge aren't sampled; a negative barrier means that the Fermi level lies in the band, and its size is rough", "VASP supplied the band edges' small steps from the k-mesh to the true extrema, and the spin–orbit shift"], "electron_barrier_eV": 1.73, "hole_barrier_eV": 0.68, "hse06_band_gap_eV": 2.41, "interface_energy_J_per_m2": 1.71, "interface_energy_with_no_reservoir_J_per_m2": 1.98, "values_are": "means over the cells", "cells_without_a_result": 0, "barrier_standard_error_eV": 0.1, "barrier_standard_error_is": "from the 0.14 eV by which such a contact's cells usually scatter", "chemical_potentials_against_the_elements_eV": {"Be": -0.47, "Te": -0.47, "Ni": -0.4, "Si": -0.79}, "cells": [{"contact_face": "(010)", "contact_strains_percent": [-0.7, -1.1], "area_angstrom2": 68.0, "formula": "Be39Ni64Si30Te39", "electron_barrier_eV": 1.76, "hole_barrier_eV": 0.64, "interface_energy_J_per_m2": 1.66, "k_mesh": [4, 4, 1], "largest_force_eV_per_angstrom": 0.116, "relaxation_settled": true, "thickest_mixed_layer_angstrom": 0.1, "contact_atoms": 94, "contact_atoms_over_3.6_angstrom_from_the_semiconductors": 63, "structure_from_the_learned_potential": {"lattice_angstrom": [[4.002, 5.66, 0.0], [-8.005, 5.66, 0.0], [5.368, -0.174, 41.031]], "species": ["Ni", "Ni", "Ni", "Ni", "Ni", "Ni", "Ni", "Si", "Si", "Ni", "Si", "Si", "Ni", "Ni", "Si", "Ni", "Ni", "Si", "Be", "Si", "Ni", "Ni", "Ni", "Ni", "Be", "Be", "Te", "Te", "Te", "Te", "Te", "Te", "Be", "Be", "Be", "Be", "Be", "Be", "Te", "Te", "Te", "Te", "Te", "Te", "Be", "Be", "Be", "Te", "Te", "Te", "Be", "Be", "Be", "Te", "Te", "Te", "Be", "Be", "Be", "Te", "Te", "Te", "Be", "Be", "Be", "Te", "Te", "Te", "Be", "Be", "Be", "Te", "Te", "Te", "Be", "Be", "Be", "Te", "Te", "Te", "Be", "Be", "Be", "Te", "Te", "Te", "Be", "Be", "Be", "Be", "Be", "Be", "Te", "Te", "Te", "Te", "Te", "Te", "Be", "Be", "Be", "Ni", "Ni", "Ni", "Si", "Si", "Ni", "Ni", "Ni", "Ni", "Ni", "Si", "Si", "Ni", "Si", "Ni", "Si", "Si", "Ni", "Ni", "Ni", "Ni", "Ni", "Ni", "Ni", "Ni", "Si", "Si", "Si", "Si", "Ni", "Ni", "Ni", "Ni", "Ni", "Ni", "Si", "Si", "Si", "Si", "Ni", "Ni", "Ni", "Ni", "Ni", "Ni", "Ni", "Ni", "Ni", "Ni", "Si", "Si", "Si", "Si", "Ni", "Ni", "Ni", "Ni", "Ni", "Ni", "Si", "Si", "Si", "Si", "Ni", "Ni", "Ni", "Ni", "Ni", "Ni", "Ni", "Ni"], "cartesian_positions_angstrom": [[2.893, 5.252, -16.056], [-1.252, 8.288, -15.962], [-3.737, 7.483, -15.91], [-5.661, 5.795, -15.89], [-5.991, 8.5, -15.899], [-1.755, 3.178, -15.785], [0.304, 4.639, -15.895], [-3.793, 4.414, -15.677], [0.71, 6.961, -15.785], [-1.876, 5.78, -15.72], [0.034, 1.598, -15.76], [-3.164, 9.707, -15.776], [-1.697, 1.319, -14.182], [-3.693, 2.729, -14.01], [1.929, 4.762, -14.123], [-7.681, 5.636, -14.078], [-3.747, 6.044, -13.978], [-1.905, 7.384, -13.972], [-1.84, 4.336, -13.857], [-5.844, 6.947, -13.963], [0.526, 2.919, -13.898], [-4.515, 8.745, -13.873], [-1.756, 9.754, -13.845], [-0.035, 5.91, -13.737], [1.134, 7.25, -12.343], [-5.96, 8.566, -12.098], [-3.838, 4.413, -12.108], [-0.153, 4.251, -11.846], [-3.64, 9.964, -11.91], [-1.956, 7.149, -10.088], [-5.954, 7.129, -10.078], [1.964, 7.037, -10.048], [-3.98, 11.405, -9.951], [-3.9, 5.76, -9.924], [-0.064, 5.711, -9.786], [-1.996, 8.449, -8.04], [-2.04, 2.843, -8.011], [-5.978, 8.494, -8.013], [-4.016, 4.254, -8.019], [-3.984, 9.92, -8.009], [-0.006, 4.189, -7.948], [-2.001, 7.075, -6.004], [-6.004, 7.075, -6.004], [-2.001, 1.415, -6.004], [-4.002, 5.66, -6.004], [-8.005, 5.66, -6.004], [0.0, 5.66, -6.004], [-4.002, 4.245, -4.002], [-4.002, 9.905, -4.002], [0.0, 4.245, -4.002], [-2.001, 8.49, -4.002], [-6.004, 8.49, -4.002], [-2.001, 2.83, -4.002], [-2.001, 7.075, -2.001], [-6.004, 7.075, -2.001], [-2.001, 1.415, -2.001], [-4.002, 5.66, -2.001], [-8.005, 5.66, -2.001], [0.0, 5.66, -2.001], [-4.002, 4.245, 0.0], [-4.002, 9.905, 0.0], [0.0, 4.245, 0.0], [-2.001, 8.49, 0.0], [-6.004, 8.49, 0.0], [-2.001, 2.83, 0.0], [-2.001, 7.075, 2.001], [-6.004, 7.075, 2.001], [-2.001, 1.415, 2.001], [-4.002, 5.66, 2.001], [-8.005, 5.66, 2.001], [0.0, 5.66, 2.001], [-4.002, 4.245, 4.002], [-4.002, 9.905, 4.002], [0.0, 4.245, 4.002], [-2.001, 8.49, 4.002], [-6.004, 8.49, 4.002], [-2.001, 2.83, 4.002], [-2.001, 7.075, 6.004], [-6.004, 7.075, 6.004], [-2.001, 1.415, 6.004], [-4.002, 5.66, 6.004], [-8.005, 5.66, 6.004], [0.0, 5.66, 6.004], [-4.019, 9.863, 7.978], [-4.004, 4.24, 7.993], [0.009, 4.265, 8.006], [-1.989, 2.857, 7.996], [-2.013, 8.488, 8.024], [-6.016, 8.418, 8.066], [-3.95, 11.354, 9.856], [-4.07, 5.746, 9.901], [-0.005, 5.806, 9.894], [2.061, 7.087, 10.0], [-2.053, 7.137, 10.103], [-6.029, 7.09, 10.123], [-3.88, 4.128, 11.859], [0.116, 4.395, 11.888], [-4.157, 10.0, 12.037], [-1.698, 2.659, 12.116], [-2.096, 8.553, 12.213], [1.797, 4.361, 13.83], [-4.278, 8.199, 13.881], [-0.01, 2.778, 13.859], [-3.978, 5.452, 13.95], [-6.149, 6.887, 13.969], [-2.311, 6.994, 13.98], [3.548, 5.981, 13.987], [-0.665, 8.528, 14.024], [-0.368, 5.656, 14.027], [-2.471, 10.226, 14.013], [1.598, 7.496, 14.124], [-2.005, 4.094, 14.162], [-4.271, 9.919, 15.601], [1.82, 2.932, 15.658], [-0.126, 7.084, 15.786], [1.648, 5.528, 15.744], [-5.098, 4.545, 15.835], [-0.878, 1.721, 15.783], [-2.491, 8.389, 15.852], [-2.123, 5.79, 15.924], [-4.424, 6.807, 15.907], [-6.927, 6.139, 15.994], [-0.395, 4.002, 15.98], [-3.107, 3.468, 15.975], [1.632, 7.409, 17.639], [-2.429, 10.169, 17.797], [-1.799, 4.068, 17.747], [-5.746, 6.832, 17.772], [1.383, 4.215, 17.643], [-2.749, 7.094, 17.728], [0.204, 2.249, 17.712], [-3.893, 5.104, 17.743], [-0.302, 5.818, 17.719], [-4.435, 8.708, 17.611], [3.306, 5.564, 17.69], [-0.744, 8.349, 17.73], [-1.036, 1.651, 19.545], [-5.029, 4.459, 19.61], [-0.142, 7.114, 19.578], [-4.185, 9.943, 19.566], [-0.38, 3.927, 19.561], [-4.392, 6.752, 19.623], [-2.968, 3.399, 19.569], [-6.979, 6.231, 19.603], [-2.097, 5.769, 19.565], [1.91, 2.926, 19.558], [1.56, 5.516, 19.558], [-2.476, 8.355, 19.605], [1.598, 7.383, 21.42], [-2.419, 10.216, 21.445], [-1.772, 4.016, 21.413], [-5.777, 6.842, 21.468], [1.377, 4.2, 21.442], [-2.658, 7.034, 21.453], [0.164, 2.255, 21.412], [-3.83, 5.076, 21.462], [-0.331, 5.791, 21.417], [-4.359, 8.633, 21.461], [3.302, 5.554, 21.461], [-0.703, 8.37, 21.465], [-1.021, 1.651, 23.275], [-5.031, 4.423, 23.265], [-0.067, 7.041, 23.312], [-4.147, 9.934, 23.361], [-0.382, 3.972, 23.21], [-4.428, 6.775, 23.348], [-2.922, 3.373, 23.294], [-6.969, 6.231, 23.319], [-2.058, 5.792, 23.291], [1.894, 2.93, 23.322], [1.632, 5.449, 23.368], [-2.472, 8.321, 23.337]]}, "structure_relaxed_in_r2scan": {"lattice_angstrom": [[4.002, 5.66, 0.0], [-8.005, 5.66, 0.0], [5.346, -0.186, 41.025]], "species": ["Ni", "Ni", "Ni", "Ni", "Ni", "Ni", "Ni", "Si", "Si", "Ni", "Si", "Si", "Ni", "Ni", "Si", "Ni", "Ni", "Si", "Be", "Si", "Ni", "Ni", "Ni", "Ni", "Be", "Be", "Te", "Te", "Te", "Te", "Te", "Te", "Be", "Be", "Be", "Be", "Be", "Be", "Te", "Te", "Te", "Te", "Te", "Te", "Be", "Be", "Be", "Te", "Te", "Te", "Be", "Be", "Be", "Te", "Te", "Te", "Be", "Be", "Be", "Te", "Te", "Te", "Be", "Be", "Be", "Te", "Te", "Te", "Be", "Be", "Be", "Te", "Te", "Te", "Be", "Be", "Be", "Te", "Te", "Te", "Be", "Be", "Be", "Te", "Te", "Te", "Be", "Be", "Be", "Be", "Be", "Be", "Te", "Te", "Te", "Te", "Te", "Te", "Be", "Be", "Be", "Ni", "Ni", "Ni", "Si", "Si", "Ni", "Ni", "Ni", "Ni", "Ni", "Si", "Si", "Ni", "Si", "Ni", "Si", "Si", "Ni", "Ni", "Ni", "Ni", "Ni", "Ni", "Ni", "Ni", "Si", "Si", "Si", "Si", "Ni", "Ni", "Ni", "Ni", "Ni", "Ni", "Si", "Si", "Si", "Si", "Ni", "Ni", "Ni", "Ni", "Ni", "Ni", "Ni", "Ni", "Ni", "Ni", "Si", "Si", "Si", "Si", "Ni", "Ni", "Ni", "Ni", "Ni", "Ni", "Si", "Si", "Si", "Si", "Ni", "Ni", "Ni", "Ni", "Ni", "Ni", "Ni", "Ni"], "cartesian_positions_angstrom": [[2.92, 5.246, -16.058], [-1.22, 8.241, -15.992], [-3.701, 7.529, -15.924], [-5.646, 5.859, -15.9], [-5.988, 8.502, -15.87], [-1.741, 3.18, -15.765], [0.316, 4.658, -15.928], [-3.837, 4.403, -15.626], [0.73, 6.974, -15.788], [-1.912, 5.758, -15.739], [0.019, 1.582, -15.759], [-3.122, 9.755, -15.791], [-1.713, 1.266, -14.188], [-3.702, 2.685, -13.976], [1.939, 4.703, -14.138], [-7.672, 5.608, -14.042], [-3.789, 6.082, -13.985], [-1.92, 7.379, -14.002], [-1.857, 4.367, -13.868], [-5.878, 7.004, -13.968], [0.387, 2.952, -13.941], [-4.419, 8.74, -13.854], [-1.718, 9.77, -13.929], [-0.058, 5.86, -13.78], [1.131, 7.132, -12.348], [-5.974, 8.592, -12.121], [-3.821, 4.418, -12.122], [-0.128, 4.248, -11.805], [-3.588, 9.926, -11.877], [-1.965, 7.128, -10.04], [-5.963, 7.144, -10.072], [1.957, 7.038, -10.035], [-3.987, 11.418, -9.958], [-3.928, 5.762, -9.916], [-0.059, 5.716, -9.767], [-2.001, 8.461, -8.025], [-2.04, 2.846, -8.01], [-5.977, 8.499, -8.008], [-4.02, 4.253, -8.009], [-3.985, 9.927, -8.008], [-0.006, 4.19, -7.94], [-2.001, 7.075, -6.004], [-6.004, 7.075, -6.004], [-2.001, 1.415, -6.004], [-4.002, 5.66, -6.004], [-8.005, 5.66, -6.004], [0.0, 5.66, -6.004], [-4.002, 4.245, -4.002], [-4.002, 9.905, -4.002], [0.0, 4.245, -4.002], [-2.001, 8.49, -4.002], [-6.004, 8.49, -4.002], [-2.001, 2.83, -4.002], [-2.001, 7.075, -2.001], [-6.004, 7.075, -2.001], [-2.001, 1.415, -2.001], [-4.002, 5.66, -2.001], [-8.005, 5.66, -2.001], [0.0, 5.66, -2.001], [-4.002, 4.245, 0.0], [-4.002, 9.905, 0.0], [0.0, 4.245, 0.0], [-2.001, 8.49, 0.0], [-6.004, 8.49, 0.0], [-2.001, 2.83, 0.0], [-2.001, 7.075, 2.001], [-6.004, 7.075, 2.001], [-2.001, 1.415, 2.001], [-4.002, 5.66, 2.001], [-8.005, 5.66, 2.001], [0.0, 5.66, 2.001], [-4.002, 4.245, 4.002], [-4.002, 9.905, 4.002], [0.0, 4.245, 4.002], [-2.001, 8.49, 4.002], [-6.004, 8.49, 4.002], [-2.001, 2.83, 4.002], [-2.001, 7.075, 6.004], [-6.004, 7.075, 6.004], [-2.001, 1.415, 6.004], [-4.002, 5.66, 6.004], [-8.005, 5.66, 6.004], [0.0, 5.66, 6.004], [-4.02, 9.868, 7.975], [-4.002, 4.24, 7.991], [0.006, 4.267, 8.0], [-1.988, 2.857, 7.999], [-2.014, 8.498, 8.012], [-6.017, 8.433, 8.05], [-3.953, 11.359, 9.859], [-4.075, 5.752, 9.897], [-0.012, 5.816, 9.886], [2.06, 7.084, 9.994], [-2.058, 7.146, 10.076], [-6.033, 7.097, 10.086], [-3.916, 4.131, 11.852], [0.083, 4.383, 11.873], [-4.188, 9.989, 12.038], [-1.673, 2.618, 12.127], [-2.13, 8.544, 12.215], [1.765, 4.375, 13.848], [-4.246, 8.185, 13.897], [0.006, 2.781, 13.881], [-3.924, 5.395, 13.993], [-6.159, 6.915, 13.984], [-2.304, 6.989, 13.976], [3.556, 5.97, 13.992], [-0.663, 8.522, 14.025], [-0.349, 5.641, 14.032], [-2.429, 10.24, 13.983], [1.609, 7.499, 14.125], [-1.989, 4.08, 14.162], [-4.253, 9.928, 15.578], [1.852, 2.939, 15.677], [-0.08, 7.088, 15.782], [1.643, 5.509, 15.757], [-5.11, 4.513, 15.847], [-0.874, 1.693, 15.777], [-2.517, 8.381, 15.84], [-2.096, 5.815, 15.928], [-4.437, 6.772, 15.92], [-6.922, 6.138, 16.0], [-0.406, 3.991, 15.982], [-3.103, 3.488, 15.984], [1.645, 7.47, 17.66], [-2.41, 10.216, 17.817], [-1.81, 4.136, 17.746], [-5.765, 6.89, 17.764], [1.368, 4.21, 17.651], [-2.792, 7.096, 17.724], [0.192, 2.255, 17.706], [-3.901, 5.099, 17.748], [-0.267, 5.824, 17.712], [-4.417, 8.732, 17.605], [3.285, 5.563, 17.688], [-0.787, 8.321, 17.728], [-1.014, 1.598, 19.541], [-5.019, 4.391, 19.604], [-0.054, 7.122, 19.562], [-4.145, 9.958, 19.56], [-0.4, 3.885, 19.56], [-4.42, 6.694, 19.624], [-2.956, 3.445, 19.568], [-6.974, 6.252, 19.598], [-2.039, 5.83, 19.565], [1.943, 2.954, 19.56], [1.552, 5.496, 19.564], [-2.524, 8.351, 19.604], [1.627, 7.448, 21.408], [-2.389, 10.263, 21.454], [-1.773, 4.087, 21.416], [-5.8, 6.9, 21.47], [1.346, 4.187, 21.456], [-2.728, 7.031, 21.456], [0.162, 2.241, 21.416], [-3.832, 5.042, 21.454], [-0.272, 5.799, 21.413], [-4.34, 8.648, 21.454], [3.27, 5.528, 21.463], [-0.748, 8.322, 21.448], [-1.02, 1.598, 23.265], [-5.002, 4.359, 23.268], [-0.028, 7.055, 23.308], [-4.116, 9.915, 23.363], [-0.394, 3.933, 23.207], [-4.434, 6.722, 23.316], [-2.9, 3.382, 23.282], [-6.978, 6.233, 23.312], [-2.024, 5.814, 23.266], [1.933, 2.939, 23.333], [1.619, 5.422, 23.387], [-2.473, 8.302, 23.334]]}}, {"contact_face": "(001)", "contact_strains_percent": [-0.7, -6.3], "area_angstrom2": 68.0, "formula": "Be38Ni53Si24Te40", "electron_barrier_eV": 1.7, "hole_barrier_eV": 0.71, "interface_energy_J_per_m2": 1.76, "rough_electron_barriers_at_the_semiconductors_upper_and_lower_faces_from_the_field_in_its_middle_eV": [1.51, 1.89], "k_mesh": [4, 4, 1], "largest_force_eV_per_angstrom": 0.087, "relaxation_settled": true, "thickest_mixed_layer_angstrom": 0.3, "contact_atoms": 77, "contact_atoms_over_3.6_angstrom_from_the_semiconductors": 43, "structure_from_the_learned_potential": {"lattice_angstrom": [[4.002, 5.66, 0.0], [-8.005, 5.66, 0.0], [3.195, 0.54, 39.798]], "species": ["Si", "Si", "Si", "Si", "Ni", "Ni", "Ni", "Ni", "Ni", "Ni", "Ni", "Ni", "Si", "Si", "Si", "Si", "Ni", "Ni", "Ni", "Be", "Ni", "Ni", "Ni", "Be", "Te", "Te", "Be", "Te", "Te", "Te", "Be", "Te", "Be", "Be", "Be", "Be", "Be", "Te", "Te", "Te", "Te", "Te", "Te", "Be", "Be", "Be", "Te", "Te", "Te", "Be", "Be", "Be", "Te", "Te", "Te", "Be", "Be", "Be", "Te", "Te", "Te", "Be", "Be", "Be", "Te", "Te", "Te", "Be", "Be", "Be", "Te", "Te", "Te", "Be", "Be", "Be", "Te", "Te", "Te", "Be", "Be", "Be", "Te", "Te", "Te", "Be", "Be", "Be", "Be", "Be", "Be", "Te", "Te", "Te", "Te", "Te", "Te", "Te", "Be", "Ni", "Ni", "Ni", "Ni", "Be", "Ni", "Ni", "Ni", "Si", "Si", "Si", "Si", "Ni", "Ni", "Ni", "Ni", "Ni", "Ni", "Ni", "Ni", "Si", "Si", "Si", "Si", "Ni", "Ni", "Ni", "Ni", "Ni", "Ni", "Ni", "Ni", "Si", "Si", "Si", "Si", "Ni", "Ni", "Ni", "Ni", "Ni", "Ni", "Ni", "Ni", "Si", "Si", "Si", "Si", "Ni", "Ni", "Ni", "Ni", "Ni", "Ni", "Ni", "Ni"], "cartesian_positions_angstrom": [[-5.051, 8.6, -16.189], [-3.009, 2.964, -16.174], [-6.985, 5.8, -16.2], [-1.045, 5.734, -16.151], [-0.889, 1.471, -15.924], [-4.916, 4.302, -15.928], [-2.924, 7.105, -15.92], [1.047, 4.267, -15.849], [-4.538, 10.429, -15.013], [-0.656, 7.62, -14.94], [-6.561, 7.574, -14.822], [-2.771, 4.864, -14.781], [-2.498, 8.98, -14.711], [-4.615, 6.212, -14.696], [1.447, 6.201, -14.614], [-0.443, 3.182, -14.426], [-0.532, 5.392, -13.92], [-2.55, 2.638, -13.792], [-4.371, 8.225, -13.799], [-2.397, 6.783, -13.708], [-6.351, 5.306, -13.658], [-0.553, 1.042, -13.469], [1.679, 4.143, -13.409], [1.303, 2.051, -12.527], [-4.042, 4.388, -12.452], [-4.211, 10.221, -12.107], [-1.312, 2.388, -11.95], [-0.066, 4.403, -11.66], [-1.999, 7.207, -10.152], [-5.998, 7.016, -10.151], [-3.89, 5.695, -10.123], [2.024, 7.096, -9.856], [-4.009, 11.343, -9.811], [-0.048, 5.855, -9.767], [-1.985, 8.454, -8.061], [-6.01, 8.453, -8.066], [-2.01, 2.906, -7.935], [-4.008, 4.281, -8.073], [-3.999, 9.842, -7.965], [0.014, 4.245, -7.951], [-2.001, 7.075, -6.004], [-6.004, 7.075, -6.004], [-2.001, 1.415, -6.004], [-4.002, 5.66, -6.004], [-8.005, 5.66, -6.004], [0.0, 5.66, -6.004], [-4.002, 4.245, -4.002], [-4.002, 9.905, -4.002], [0.0, 4.245, -4.002], [-2.001, 8.49, -4.002], [-6.004, 8.49, -4.002], [-2.001, 2.83, -4.002], [-2.001, 7.075, -2.001], [-6.004, 7.075, -2.001], [-2.001, 1.415, -2.001], [-4.002, 5.66, -2.001], [-8.005, 5.66, -2.001], [0.0, 5.66, -2.001], [-4.002, 4.245, 0.0], [-4.002, 9.905, 0.0], [0.0, 4.245, 0.0], [-2.001, 8.49, 0.0], [-6.004, 8.49, 0.0], [-2.001, 2.83, 0.0], [-2.001, 7.075, 2.001], [-6.004, 7.075, 2.001], [-2.001, 1.415, 2.001], [-4.002, 5.66, 2.001], [-8.005, 5.66, 2.001], [0.0, 5.66, 2.001], [-4.002, 4.245, 4.002], [-4.002, 9.905, 4.002], [0.0, 4.245, 4.002], [-2.001, 8.49, 4.002], [-6.004, 8.49, 4.002], [-2.001, 2.83, 4.002], [-2.001, 7.075, 6.004], [-6.004, 7.075, 6.004], [-2.001, 1.415, 6.004], [-4.002, 5.66, 6.004], [-8.005, 5.66, 6.004], [0.0, 5.66, 6.004], [-4.001, 4.229, 8.003], [-4.004, 9.887, 8.002], [-0.001, 4.225, 8.002], [-2.001, 8.473, 8.049], [-2.003, 2.802, 8.063], [-6.006, 8.464, 8.059], [-4.006, 6.058, 9.515], [0.006, 6.046, 9.518], [0.0, 0.38, 9.531], [-1.995, 7.167, 10.136], [-6.007, 7.165, 10.154], [2.003, 7.158, 10.161], [-0.102, 3.533, 13.437], [-3.823, 6.308, 13.556], [-3.832, 10.622, 13.712], [0.056, 7.711, 13.875], [-1.881, 4.954, 14.441], [-3.958, 8.438, 15.041], [-5.826, 5.736, 15.096], [-1.881, 2.815, 15.138], [0.325, 5.444, 15.142], [2.186, 4.097, 15.197], [0.118, 1.434, 15.297], [-1.917, 7.023, 15.424], [-3.876, 4.271, 15.443], [-1.992, 9.258, 16.04], [2.147, 6.348, 16.27], [0.149, 3.483, 16.359], [-3.946, 6.404, 16.358], [-3.954, 10.558, 16.478], [0.202, 7.679, 16.537], [-5.872, 7.876, 16.59], [-1.783, 4.876, 16.66], [-3.473, 8.266, 17.531], [-5.559, 5.343, 17.547], [-1.553, 2.567, 17.616], [0.473, 5.407, 17.632], [0.585, 1.058, 17.765], [-3.45, 3.893, 17.805], [-1.431, 6.763, 17.816], [2.612, 3.91, 17.932], [2.608, 6.04, 18.679], [-1.409, 8.854, 18.704], [0.597, 3.16, 18.693], [-3.411, 6.012, 18.675], [-3.408, 10.278, 19.074], [0.578, 7.442, 19.082], [-5.396, 7.411, 19.097], [-1.397, 4.592, 19.141], [0.609, 5.315, 19.979], [-3.407, 8.156, 19.945], [-1.41, 2.464, 19.983], [-5.409, 5.298, 19.956], [2.517, 3.959, 20.245], [-1.514, 6.799, 20.202], [0.505, 1.12, 20.234], [-3.506, 3.962, 20.224], [2.263, 6.245, 21.255], [-1.737, 9.076, 21.226], [0.253, 3.429, 21.228], [-3.748, 6.266, 21.206], [-3.835, 10.565, 21.512], [0.174, 7.718, 21.458], [-5.84, 7.736, 21.495], [-1.83, 4.912, 21.479], [0.185, 5.597, 22.408], [-3.821, 8.444, 22.37], [-1.854, 2.789, 22.354], [-5.86, 5.616, 22.331], [2.176, 4.178, 22.747], [-1.815, 7.029, 22.721], [0.158, 1.368, 22.792], [-3.855, 4.203, 22.765]]}, "structure_relaxed_in_r2scan": {"lattice_angstrom": [[4.002, 5.66, 0.0], [-8.005, 5.66, 0.0], [3.184, 0.567, 39.797]], "species": ["Si", "Si", "Si", "Si", "Ni", "Ni", "Ni", "Ni", "Ni", "Ni", "Ni", "Ni", "Si", "Si", "Si", "Si", "Ni", "Ni", "Ni", "Be", "Ni", "Ni", "Ni", "Be", "Te", "Te", "Be", "Te", "Te", "Te", "Be", "Te", "Be", "Be", "Be", "Be", "Be", "Te", "Te", "Te", "Te", "Te", "Te", "Be", "Be", "Be", "Te", "Te", "Te", "Be", "Be", "Be", "Te", "Te", "Te", "Be", "Be", "Be", "Te", "Te", "Te", "Be", "Be", "Be", "Te", "Te", "Te", "Be", "Be", "Be", "Te", "Te", "Te", "Be", "Be", "Be", "Te", "Te", "Te", "Be", "Be", "Be", "Te", "Te", "Te", "Be", "Be", "Be", "Be", "Be", "Be", "Te", "Te", "Te", "Te", "Te", "Te", "Te", "Be", "Ni", "Ni", "Ni", "Ni", "Be", "Ni", "Ni", "Ni", "Si", "Si", "Si", "Si", "Ni", "Ni", "Ni", "Ni", "Ni", "Ni", "Ni", "Ni", "Si", "Si", "Si", "Si", "Ni", "Ni", "Ni", "Ni", "Ni", "Ni", "Ni", "Ni", "Si", "Si", "Si", "Si", "Ni", "Ni", "Ni", "Ni", "Ni", "Ni", "Ni", "Ni", "Si", "Si", "Si", "Si", "Ni", "Ni", "Ni", "Ni", "Ni", "Ni", "Ni", "Ni"], "cartesian_positions_angstrom": [[-5.095, 8.612, -16.196], [-3.066, 2.986, -16.181], [-7.028, 5.825, -16.225], [-1.101, 5.753, -16.182], [-0.898, 1.465, -15.909], [-4.949, 4.3, -15.913], [-2.944, 7.119, -15.92], [1.036, 4.261, -15.841], [-4.516, 10.408, -15.025], [-0.649, 7.585, -14.97], [-6.562, 7.564, -14.814], [-2.761, 4.847, -14.804], [-2.474, 8.951, -14.665], [-4.606, 6.188, -14.695], [1.478, 6.169, -14.59], [-0.426, 3.153, -14.404], [-0.517, 5.362, -13.962], [-2.528, 2.613, -13.833], [-4.37, 8.206, -13.821], [-2.384, 6.753, -13.722], [-6.345, 5.288, -13.669], [-0.539, 1.013, -13.453], [1.698, 4.132, -13.402], [1.259, 2.06, -12.527], [-4.026, 4.404, -12.448], [-4.209, 10.2, -12.092], [-1.305, 2.384, -11.965], [-0.067, 4.426, -11.675], [-1.987, 7.212, -10.13], [-6.004, 7.017, -10.141], [-3.885, 5.717, -10.114], [2.022, 7.112, -9.856], [-4.011, 11.357, -9.806], [-0.037, 5.857, -9.761], [-1.982, 8.463, -8.048], [-6.009, 8.454, -8.061], [-2.008, 2.905, -7.938], [-4.005, 4.284, -8.068], [-4.001, 9.847, -7.964], [0.016, 4.25, -7.948], [-2.001, 7.075, -6.004], [-6.004, 7.075, -6.004], [-2.001, 1.415, -6.004], [-4.002, 5.66, -6.004], [-8.005, 5.66, -6.004], [0.0, 5.66, -6.004], [-4.002, 4.245, -4.002], [-4.002, 9.905, -4.002], [0.0, 4.245, -4.002], [-2.001, 8.49, -4.002], [-6.004, 8.49, -4.002], [-2.001, 2.83, -4.002], [-2.001, 7.075, -2.001], [-6.004, 7.075, -2.001], [-2.001, 1.415, -2.001], [-4.002, 5.66, -2.001], [-8.005, 5.66, -2.001], [0.0, 5.66, -2.001], [-4.002, 4.245, 0.0], [-4.002, 9.905, 0.0], [0.0, 4.245, 0.0], [-2.001, 8.49, 0.0], [-6.004, 8.49, 0.0], [-2.001, 2.83, 0.0], [-2.001, 7.075, 2.001], [-6.004, 7.075, 2.001], [-2.001, 1.415, 2.001], [-4.002, 5.66, 2.001], [-8.005, 5.66, 2.001], [0.0, 5.66, 2.001], [-4.002, 4.245, 4.002], [-4.002, 9.905, 4.002], [0.0, 4.245, 4.002], [-2.001, 8.49, 4.002], [-6.004, 8.49, 4.002], [-2.001, 2.83, 4.002], [-2.001, 7.075, 6.004], [-6.004, 7.075, 6.004], [-2.001, 1.415, 6.004], [-4.002, 5.66, 6.004], [-8.005, 5.66, 6.004], [0.0, 5.66, 6.004], [-4.0, 4.224, 7.997], [-4.003, 9.884, 7.997], [-0.0, 4.22, 7.998], [-1.999, 8.47, 8.041], [-2.002, 2.798, 8.057], [-6.005, 8.463, 8.05], [-4.003, 6.037, 9.528], [0.003, 6.027, 9.534], [-0.0, 0.364, 9.547], [-1.996, 7.163, 10.125], [-6.005, 7.158, 10.142], [2.001, 7.151, 10.153], [-0.111, 3.542, 13.427], [-3.845, 6.327, 13.539], [-3.844, 10.618, 13.692], [0.045, 7.722, 13.916], [-1.906, 4.982, 14.475], [-4.021, 8.418, 15.013], [-5.832, 5.802, 15.056], [-1.87, 2.853, 15.144], [0.298, 5.439, 15.15], [2.131, 4.064, 15.175], [0.108, 1.457, 15.289], [-1.957, 7.029, 15.474], [-3.891, 4.301, 15.491], [-2.06, 9.309, 15.862], [2.136, 6.346, 16.24], [0.144, 3.488, 16.378], [-4.0, 6.44, 16.353], [-3.985, 10.578, 16.454], [0.192, 7.688, 16.522], [-5.872, 7.877, 16.614], [-1.768, 4.871, 16.677], [-3.398, 8.279, 17.49], [-5.548, 5.274, 17.507], [-1.521, 2.522, 17.608], [0.512, 5.399, 17.634], [0.631, 1.02, 17.787], [-3.387, 3.842, 17.832], [-1.368, 6.731, 17.834], [2.684, 3.864, 17.964], [2.652, 5.995, 18.664], [-1.35, 8.816, 18.7], [0.651, 3.138, 18.689], [-3.37, 5.987, 18.622], [-3.365, 10.26, 19.125], [0.625, 7.418, 19.131], [-5.348, 7.376, 19.129], [-1.363, 4.554, 19.165], [0.665, 5.272, 19.948], [-3.345, 8.125, 19.899], [-1.342, 2.414, 19.949], [-5.348, 5.25, 19.912], [2.557, 3.928, 20.277], [-1.49, 6.764, 20.203], [0.546, 1.106, 20.253], [-3.467, 3.95, 20.246], [2.236, 6.261, 21.248], [-1.753, 9.094, 21.218], [0.227, 3.448, 21.224], [-3.788, 6.298, 21.173], [-3.899, 10.616, 21.57], [0.119, 7.749, 21.477], [-5.9, 7.781, 21.554], [-1.898, 4.964, 21.522], [0.133, 5.628, 22.364], [-3.854, 8.478, 22.324], [-1.899, 2.822, 22.298], [-5.894, 5.646, 22.278], [2.126, 4.207, 22.809], [-1.857, 7.065, 22.733], [0.115, 1.402, 22.834], [-3.897, 4.242, 22.796]]}}], "notes_on_the_results": {"notes": ["the search could add or remove atoms at the chemical potentials given, as if from a reservoir, and the interface energy includes what that gained; had the two crystals been their only source, with pure elements left over, the same cells would give 1.98 J/m², or less if those elements reacted in turn"]}, "run_times": ["structure search with the learned potential PET-MAD, 2 runs (155 to 172 atoms): 1,119 to 1,212 s each on 16 vCPUs (AMD EPYC).", "r²SCAN relaxation in our DFT code, 2 runs (155 to 172 atoms): 182 to 223 s each on 16 vCPUs (AMD EPYC, Intel Xeon).", "r²SCAN single point in our DFT code (172 atoms): 2,067 s on 16 vCPUs (AMD EPYC).", "r²SCAN single point in our DFT code (155 atoms): 230 s on 16 vCPUs (AMD EPYC)."]}